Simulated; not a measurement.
{"formula": "SrTm2O4", "space_group": "Pnma", "property": "elastic stiffness", "method": {"name": "r²SCAN, from the stresses under strains of about 1% with the atoms relaxed, at 0 K", "program": "our DFT code", "known_error": "In our tests of r²SCAN on semiconductors and insulators without moments, the bulk modulus was typically 6% from the measured one (167 crystals), and the shear modulus 4%, mostly too high (57)."}, "notes": ["The constants are the independent ones, in Voigt's notation, with x along a and y in the plane of a and b.", "The first three moduli are a polycrystal's, as Hill's means of Reuss's and Voigt's bounds, and they give the sound speeds and the Debye temperature. The hydrostatic bulk modulus is a single crystal's, in the limit of zero pressure. The minimum conductivity is Cahill's estimate of what vibrations alone would carry in the same solid fully disordered, at high temperature, and isn't the crystal's.", "An elastically stable crystal can still have unstable vibrations.", "With 4f held in the core, any softening from those electrons' order or their response to a strain is left out. In our tests on 19 such crystals of trivalent lanthanides, eight of them elements, the bulk modulus was typically 4% from the measured one.", "The remaining notes are on the crystal's structure and ground state.", "Tm is calculated as trivalent, with its 4f electrons held in the core, so their moment and levels are left out. Its PAW file is pslibrary's, regenerated with an added f projector that was set by agreement with VASP.", "Tm's empty 4f level may really lie below the conduction band, and narrow the gap.", "The gap in r²SCAN is usually too narrow, unless a real 4f level lies inside it."], "structure": {"cell": {"a": 9.966, "b": 3.344, "c": 11.744}, "sites": [["Sr", "4c", 0.2467, 0.25, 0.1504], ["Tm", "4c", 0.0745, 0.25, 0.388], ["Tm", "4c", 0.0781, 0.25, 0.8907], ["O", "4c", 0.0747, 0.25, 0.5764], ["O", "4c", 0.2898, 0.25, 0.8296], ["O", "4c", 0.3773, 0.25, 0.5201], ["O", "4c", 0.4827, 0.25, 0.2834]], "relaxed_in": "r²SCAN", "starting_structure": "a measured one from the Crystallography Open Database"}, "values": {"bulk_modulus_GPa": 135, "shear_modulus_GPa": 77.2, "young_modulus_GPa": 195, "poisson_ratio": 0.26, "elastically_stable": true, "elastic_constants_GPa": {"C11": 201, "C12": 75.8, "C13": 72.7, "C22": 304, "C23": 93.5, "C33": 251, "C44": 80.7, "C55": 70.0, "C66": 67.9}, "density_g_per_cm3": 8.31, "hydrostatic_bulk_modulus_GPa": 133, "bulk_modulus_bounds_GPa": [133, 138], "shear_modulus_bounds_GPa": [76.4, 78.0], "universal_anisotropy_index": 0.14, "bulk_over_shear_modulus": 1.75, "young_moduli_along_x_y_z_GPa": [171, 256, 209], "linear_compressibilities_along_x_y_z_per_TPa": [3.48, 1.7, 2.35], "longitudinal_sound_speed_km_per_s": 5.36, "transverse_sound_speed_km_per_s": 3.05, "mean_sound_speed_km_per_s": 3.39, "debye_temperature_K": 419, "minimum_lattice_thermal_conductivity_W_per_m_K": 1.1}, "ground_state": {"method": "r²SCAN", "program": "our DFT code", "energy_above_hull_meV_per_atom": 0, "magnetic_order_without_4f_moments": "none"}, "run_times": {"this_property": ["Our DFT code, r²SCAN relaxation in a fixed cell for the elastic constants, 7 runs (28 atoms, 60 k-points): from 17 s (3 steps) to 34 s (5 steps) on 16 vCPUs (AMD EPYC), summing to 3.1 min."]}}